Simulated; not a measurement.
{"formula": "La(CN2)F", "space_group": "Cmcm", "property": "Seebeck coefficient against doping and temperature", "of": {"carriers": "electrons"}, "method": {"name": "Boltzmann equation at a constant relaxation time, on HSE06's bands with spin–orbit coupling, as our own script fitted them to its levels and r²SCAN's", "program": "The DFT code and BoltzTraP2 26.3.1"}, "notes": ["BoltzTraP2 interpolated the bands from 129 k-points that symmetry leaves distinct, and misses further points near the edges by about 2 meV.", "Each mass is that of one parabolic band with as many electrons and the same conductivity or Seebeck coefficient.", "The values without an axis are for grains of all orientations side by side.", "While one sign of carrier conducts, the coefficient depends on how the relaxation time changes with energy, and not on its length. The second set of values has scattering in proportion to the density of states, which in doped crystals missed measurements by more, nearly always falling short, and sometimes had the wrong sign.", "The highest power factor is sought among the dopings of 10¹⁷ to 10²¹ per cm³ that give the coefficient the carriers' own sign, and leave the Fermi level within 0.5 eV of the gap.", "Doping only moves the Fermi level in the static crystal's bands, which is crude at 10²¹ per cm³. Phonon drag and polarons are left out, and whether the crystal can be so doped or so heated isn't calculated.", "The remaining notes are on the crystal's structure and ground state.", "The gap in r²SCAN is typically 20 to 30% too narrow, by our tests."], "caution": "Some of these results are doubtful; see the notes after them.", "structure": {"cell": {"a": 3.877, "b": 8.736, "c": 7.84}, "sites": [["La", "4c", 0, 0.2774, 0.25], ["C", "4a", 0, 0, 0], ["N", "8f", 0, 0.1316, 0.5525], ["F", "4c", 0, 0.5822, 0.25]], "relaxed_in": "r²SCAN", "starting_structure": "a calculated one from the Materials Project"}, "values": {"net_doping_per_cm3": [1e+18, 1e+19, 1e+20, 1e+21], "seebeck_coefficient_microvolt_per_K": {"300 K": [-458, -264, -98, -22], "600 K": [-549, -352, -169, -47], "900 K": [-604, -407, -217, -73]}, "seebeck_coefficient_with_scattering_by_density_of_states_microvolt_per_K": {"300 K": [-407, -217, -66, -1], "600 K": [-498, -302, -124, -10], "900 K": [-550, -353, -166, -24]}, "seebeck_coefficient_by_axis_microvolt_per_K": {"a": {"300 K": [-456, -262, -97, -18], "600 K": [-547, -350, -167, -39], "900 K": [-601, -403, -213, -61]}, "b": {"300 K": [-459, -265, -99, -18], "600 K": [-549, -352, -168, -46], "900 K": [-602, -405, -214, -76]}, "c": {"300 K": [-460, -265, -99, -27], "600 K": [-551, -354, -171, -54], "900 K": [-608, -411, -222, -78]}}, "conductivity_over_relaxation_time_1e18_per_ohm_m_s": {"300 K": [0.036, 0.36, 3.5, 29], "600 K": [0.035, 0.35, 3.4, 28], "900 K": [0.033, 0.33, 3.3, 27]}, "conductivity_over_relaxation_time_by_axis_1e18_per_ohm_m_s": {"a": {"300 K": [0.035, 0.34, 3.3, 26], "600 K": [0.033, 0.33, 3.2, 25], "900 K": [0.031, 0.31, 3.0, 24]}, "b": {"300 K": [0.034, 0.34, 3.3, 25], "600 K": [0.033, 0.33, 3.2, 25], "900 K": [0.032, 0.32, 3.1, 25]}, "c": {"300 K": [0.04, 0.4, 3.9, 36], "600 K": [0.039, 0.39, 3.8, 35], "900 K": [0.038, 0.38, 3.7, 34]}}, "fermi_level_above_the_conduction_band_bottom_eV": {"300 K": [-0.07, -0.01, 0.1, 0.42], "600 K": [-0.2, -0.08, 0.07, 0.41], "900 K": [-0.35, -0.17, 0.03, 0.4]}, "conductivity_mass_in_electron_masses": {"300 K": [0.78, 0.78, 0.8, 0.98], "600 K": [0.81, 0.81, 0.83, 1.0], "900 K": [0.84, 0.84, 0.86, 1.0]}, "seebeck_mass_in_electron_masses": {"300 K": [0.76, 0.76, 0.76, 0.73], "600 K": [0.77, 0.77, 0.78, 0.79], "900 K": [0.79, 0.79, 0.8, 0.83]}, "highest_power_factor_over_relaxation_time_1e10_W_per_m_K2_s": {"300 K": 3.6, "600 K": 10, "900 K": 18}, "doping_at_that_power_factor_per_cm3": {"300 K": 5e+19, "600 K": 2e+20, "900 K": 3e+20}, "seebeck_coefficient_at_that_power_factor_microvolt_per_K": {"300 K": -139, "600 K": -126, "900 K": -139}, "gap_of_these_bands_eV": 3.96}, "ground_state": {"method": "r²SCAN", "program": "dft", "energy_above_hull_meV_per_atom": 0, "magnetic_order": "none"}, "notes_on_the_results": {"notes": ["The bands are r²SCAN's, corrected by a fit to HSE06's own levels at 48 k-points. Near the edges the fit misses a point that is left out of it by about 4 meV, on average.", "The bands have a gap of 3.96 eV, against a gap of 3.13 eV in r²SCAN with spin–orbit coupling. HSE06 places f bands only roughly, so these results would be unreliable if the narrow f bands of La lay near a band edge, which this calculation doesn't tell.", "Within 0.3 eV of their bottom, the conduction bands have minima at the zone-boundary point k = (0, 1, 0) (one valley). Here k is in the reciprocal axes of the conventional cell. Valleys with a barrier of under 15 meV between them count as one."], "on_the_method": {"known_error": "In our only tests with gaps over 1 eV in r²SCAN, on three oxides and TiCoSb, whose gaps reach 2.2 eV, it fell short of all 14 measured coefficients, typically by a third."}}, "run_times": {"this_property": ["r²SCAN+SOC single point with band energies, 4 runs (10 atoms, 80 k-points): from 8 s (bands at 23 k-points) to 14 s (bands at 61 k-points) on 16 vCPUs (AMD EPYC), summing to 44 s.", "r²SCAN+SOC single point with band energies (10 atoms, 80 k-points, bands at 4 k-points): 14 s on 4 vCPUs (AMD EPYC).", "Gaussian-process model of a hybrid's correction to the bands, 3 runs: 1 to 2 s each on 4 vCPUs (Intel Xeon), summing to 5 s.", "HSE06+SOC single point with band energies, 2 runs (10 atoms, 75 k-points, light settings): 70 s (bands at 12 k-points) and 97 s (bands at 18 k-points) on 16 vCPUs (AMD EPYC).", "BoltzTraP2, band interpolation and Boltzmann transport (10 atoms, 6 bands, 129 irreducible k-points): 6 s on 4 vCPUs (Intel Xeon).", "BoltzTraP2, band interpolation and search for valleys (10 atoms, 6 bands, 129 irreducible k-points): 4 s on 4 vCPUs (Intel Xeon).", "Together these used 58 vCPU-minutes."]}}